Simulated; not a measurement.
{"formula": "AgCu2TaSe4", "space_group": "P-42m", "property": "point defect", "of": {"defect": "F on Se's site"}, "method": {"name": "HSE06 supercell at one k-point, with the atoms held where r²SCAN+rVV10 left them after a search in PBEsol, and corrected for its size", "program": "VASP 6.6.1, with our DFT code for the band gap and the permittivities, and pydefect 0.10.1 for the correction"}, "notes": ["Charges from +1 to −1 were calculated, in a supercell of 48 atoms whose images lie 10.0 Å apart. There, at one mean-value k-point, away from Γ, VASP relaxed twelve defect structures with PBEsol, and then, with r²SCAN+rVV10, the best at each charge that the defect held. A relaxation stops, often at its first step in the second functional, once it is predicted to gain under 4 meV more in the first or 8 meV in the second, and that gain is counted. One that runs out of steps may have up to 50 meV left. The size correction (after Kumagai and Oba) uses a static permittivity of 6.1 to 6.7 by axis.", "Only the nearest neighbours are listed, so longer bonds may be left out.", "The remaining notes are on the crystal's structure and ground state.", "r²SCAN+rVV10 puts Cu's and Ag's filled d levels too high, so such a compound's gap is typically 0.6 to 1.1 eV too narrow, and can close."], "caution": "Some of these results are doubtful; see the notes after them.", "values": {"host_band_gap_eV": 2.31, "stable_charges": [1, 0, -1], "transition_levels": [{"charges": "+1/0", "above_valence_band_eV": 1.62, "below_conduction_band_eV": 0.69}, {"charges": "0/-1", "above_valence_band_eV": 1.74, "below_conduction_band_eV": 0.57}]}, "structure": {"cell": {"a": 5.651, "c": 6.056}, "sites": [["Ag", "1a", 0, 0, 0], ["Cu", "2f", 0.5, 0, 0.5], ["Ta", "1c", 0, 0, 0.5], ["Se", "4n", 0.2555, 0.2555, 0.2748]], "relaxed_in": "r²SCAN+rVV10", "starting_structure": "a calculated one, made by putting other elements into a structure from the Materials Project or the Crystallography Open Database and relaxing it with the learned potential PET-OMat"}, "ground_state": {"method": "r²SCAN+rVV10", "program": "our DFT code", "energy_above_hull_meV_per_atom": 0, "magnetic_order": "none"}, "notes_on_the_results": {"notes": ["VASP then ran HSE06 on three of the defect's structures and on the perfect cell, with the atoms held. Those are the states that were stable in r²SCAN or might become so, and the hybrid hasn't tested any other charge. The valence-band top is the perfect cell's highest level, moved by r²SCAN's step from its k-point to the true top, and the gap of 2.3 eV is HSE06's by our DFT code. These values leave out spin–orbit coupling, which narrows the ground state's gap by 0.03 eV.", "As the Fermi level rises through the gap, the defect's charge goes from +1 to 0, then −1. (+1/0) lies 1.62 eV above the valence-band top and 0.69 eV below the conduction-band bottom. (0/−1) lies 1.74 eV above the valence-band top and 0.57 eV below the conduction-band bottom.", "Counting from the valence-band top, the study from r²SCAN+rVV10's energies, in the same gap, has (+1/0) at 1.46 eV; (0/−1) at 1.61 eV.", "At a charge of +1, it has 1 Ta at 1.90 Å, where Se had 2 Cu at 2.42 Å, 1 Ta at 2.46 Å and 1 Ag at 2.63 Å (of which 1 Ag is now 2.99 Å away and 2 Cu are now 2.69 to 2.74 Å away), and lies 0.6 Å off the site. At a charge of 0, with one unpaired electron and 38% of the atoms' spin on one Ta, it has 1 Ta at 1.95 Å and 1 Cu at 2.24 Å, where Se had 2 Cu at 2.42 Å, 1 Ta at 2.46 Å and 1 Ag at 2.63 Å (of which 1 Ag is now 3.18 Å away and 1 Cu is now 2.98 Å away), and lies 0.8 Å off the site, and one Ag atom has moved 2.3 Å off its site. At a charge of −1, it has 1 Ta at 1.99 Å and 1 Cu at 2.17 Å, where Se had 2 Cu at 2.42 Å, 1 Ta at 2.46 Å and 1 Ag at 2.63 Å (of which 1 Ag is now 3.02 Å away and 1 Cu is now 3.11 Å away), and lies 1.1 Å off the site, and one Ag atom has moved 1.9 Å off its site.", "The charge 0 is stable by only 0.06 eV, which is within this method's error, so it may not be stable at all."], "on_the_method": {"known_error": "Twenty donors' levels were 0.13 eV from measured ones on average, but the eight deeper than 0.1 eV were 0.3 off and the worst 1.2."}}, "run_times": {"this_property": ["Our DFT code, r²SCAN single point, 2 runs (8 atoms): 6 s (48 k-points) and 15 s (192 k-points) on 4 vCPUs (AMD EPYC).", "Our DFT code, r²SCAN single point with band energies, 2 runs (8 atoms, 48 k-points): 6 s (bands at 13 k-points) and 16 s (bands at 41 k-points) on 4 vCPUs (AMD EPYC).", "Our DFT code, HSE06 single point with band energies (8 atoms, 54 k-points, bands at 8 k-points): 92 s on 16 vCPUs (Intel Xeon).", "Our DFT code, r²SCAN single point with band energies (8 atoms, 5×5×5 k-mesh, bands at 4 k-points): 7 s on 4 vCPUs (AMD EPYC).", "Our DFT code, r²SCAN DFPT Γ-point phonons, permittivity and Born charges with their ground state (8 atoms, 5×5×5 k-mesh, further k-points of its own for the field's response): 52 s on 16 vCPUs (Intel Xeon).", "pydefect, finite-size charge corrections, 13 runs: 2 to 3 s each on 4 vCPUs, summing to 28 s.", "Its runs, timed or not, include those on the perfect crystal, and the semilocal search for the defect's structures."]}}